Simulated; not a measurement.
{"formula": "AgZn", "space_group": "Cm", "property": "plasma frequency and Fermi velocity", "method": {"name": "r²SCAN", "program": "The DFT code and BoltzTraP2 26.3.1", "known_error": "In our tests on 28 metals, its plasma frequencies missed the measured ones by 13% in the median and were mostly too high, most of all in the magnets Fe and FeSn, at 1.7 and 2.6 times the measured."}, "notes": ["BoltzTraP2 interpolated the bands from 1602 irreducible k-points. The sums over the Fermi surface are at 300 K, without spin–orbit coupling. The plasma frequency is Drude's, unscreened. All electrons are taken to have one mean free path λ, which isn't calculated. Correlations that make electrons heavier are left out."], "structure": {"cell": {"a": 9.806, "b": 2.954, "c": 6.839, "beta": 109.55}, "sites": [["Ag", "2a", 0, 0, 0], ["Ag", "2a", 0.0218, 0, 0.5784], ["Ag", "2a", 0.3348, 0, 0.2289], ["Zn", "2a", 0.3191, 0, 0.6615], ["Zn", "2a", 0.6423, 0, 0.3453], ["Zn", "2a", 0.7019, 0, 0.8901]], "relaxed_in": "r²SCAN", "starting_structure": "a calculated one from the Alexandria database"}, "values": {"plasma_frequency_eV": 7.55, "rms_fermi_velocity_1e5_m_per_s": 12.4, "resistivity_times_mean_free_path_1e-16_ohm_m2": 11.0, "lowest_plasma_frequency_eV": 6.8, "highest_plasma_frequency_eV": 8.33, "resistivity_times_mean_free_path_along_best_axis_1e-16_ohm_m2": 9.09, "resistivity_times_mean_free_path_along_worst_axis_1e-16_ohm_m2": 13.1}, "ground_state": {"method": "r²SCAN", "program": "dft", "energy_above_hull_meV_per_atom": 12, "magnetic_order": "none"}, "notes_on_the_results": {"notes": ["The plasma frequency is 8.33 eV along b, 7.45 at 7° from c and 6.80 at 7° from the normal to the bc plane, with a root mean square of 7.55. On their own k-mesh, these sums have 0.22 states per eV and atom at the Fermi level.", "The resistivity times λ is 9.09 × 10⁻¹⁶ Ω m² along b, 11.7 at 9° from c and 13.1 at 9° from the normal to the bc plane, with a harmonic mean of 11.0."]}, "run_times": {"this_property": ["r²SCAN single point with band energies (6 atoms, 540 k-points, bands at 209 k-points): 48 s on 4 vCPUs (Intel Xeon).", "r²SCAN single point with band energies, 5 runs (6 atoms, 540 k-points): from 18 s (bands at 801 k-points) to 31 s (bands at 320 k-points) on 16 vCPUs, summing to 2.1 min.", "BoltzTraP2, band interpolation and Boltzmann transport, 3 runs (6 atoms, 4 bands): from 10 s (614 irreducible k-points) to 16 s (1,602 irreducible k-points) on 4 vCPUs (AMD EPYC), summing to 38 s.", "Together these used 40 vCPU-minutes."]}}